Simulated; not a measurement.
{"series": "Ions by the loss of X from Al(NH3)X, in the gas", "what_changes": "the ligand X", "about": "These values are gathered from the members' own records, and the series may have further members that aren't given here. A pair of members is compared in the methods that have both. The methods disagree on it if two put it in opposite orders, each by more than any stated margin, and it's otherwise too close to tell if one is within that margin. Signs are counted likewise. A percentage is null where the mean size is within the margin. Agreement between methods doesn't show that they're right.", "quantities": [{"quantity": "the threshold at 0 K of dissociative attachment, with the electron on what is lost, in eV"}, {"quantity": "the threshold at 0 K of dissociative ionisation, in eV", "methods_and_checks": ["A threshold is the least energy that an electron has to bring for the parts at rest, with no barrier or resonance calculated, and a negative one means that the step gives out energy. Single points in PySCF, in a triple-zeta basis with diffuse functions (quadruple zeta for CCSD(T)), on ωB97X-D3(BJ) structures, with a shared spin–orbit shift and, unless the value is vertical, zero-point energy. A member may never have been made. Each ion has the lowest form that any start reached. Other isomers weren't searched for, and may lie lower. The check that follows covers only the members that are marked as within it. On 16 measured thresholds of dissociative ionisation (of halomethanes, three hydrides and three carbonyls), ωB97M-V is off by a mean of 0.25 eV (2.1%), which passes the limit of 3% that was set beforehand, as do its trends."], "members": [{"member": "e⁻ + AlH(NH3) → Al(NH3)⁺ + H + 2 e⁻ (X = H)", "ωB97M-V": 7.86, "PBE0-D3(BJ)": 7.95, "r²SCAN-D4": 8.07, "B2GP-PLYP-D3(BJ)": 7.86, "CCSD(T)": 8.05}, {"member": "e⁻ + AlMe(NH3) → Al(NH3)⁺ + CH3 + 2 e⁻ (X = Me)", "ωB97M-V": 7.76, "PBE0-D3(BJ)": 7.89, "r²SCAN-D4": 7.85, "B2GP-PLYP-D3(BJ)": 7.77, "CCSD(T)": 7.92}, {"member": "e⁻ + AlCl(NH3) → Al(NH3)⁺ + Cl + 2 e⁻ (X = Cl)", "ωB97M-V": 9.98, "PBE0-D3(BJ)": 10.1, "r²SCAN-D4": 10.22, "B2GP-PLYP-D3(BJ)": 9.98, "CCSD(T)": 10.08}], "agreement": {"margin": 0.05, "all methods": {"on_each_member's_sign": {"agree": 3, "disagree": 0}, "on_each_pair's_order": {"agree": 3, "disagree": 0}}, "PBE0-D3(BJ) against ωB97M-V": {"on_each_member's_sign": {"agree": 3, "disagree": 0}, "on_each_pair's_order": {"agree": 3, "disagree": 0}, "mean_difference": 0.113, "mean_absolute_difference_as_percent_of_the_mean_size": 1.3, "mean_absolute_difference_in_changes_between_members_as_percent_of_their_mean_size": 1.8}, "r²SCAN-D4 against ωB97M-V": {"on_each_member's_sign": {"agree": 3, "disagree": 0}, "on_each_pair's_order": {"agree": 3, "disagree": 0}, "mean_difference": 0.18, "mean_absolute_difference_as_percent_of_the_mean_size": 2.1, "mean_absolute_difference_in_changes_between_members_as_percent_of_their_mean_size": 6.8}, "B2GP-PLYP-D3(BJ) against ωB97M-V": {"on_each_member's_sign": {"agree": 3, "disagree": 0}, "on_each_pair's_order": {"agree": 3, "disagree": 0}, "mean_difference": 0.00333, "mean_absolute_difference_as_percent_of_the_mean_size": 0.0, "mean_absolute_difference_in_changes_between_members_as_percent_of_their_mean_size": 0.5}, "CCSD(T) against ωB97M-V": {"on_each_member's_sign": {"agree": 3, "disagree": 0}, "on_each_pair's_order": {"agree": 3, "disagree": 0}, "mean_difference": 0.15, "mean_absolute_difference_as_percent_of_the_mean_size": 1.8, "mean_absolute_difference_in_changes_between_members_as_percent_of_their_mean_size": 4.1}}}, {"quantity": "the threshold at 0 K of dissociative attachment, with the electron on what remains, in eV"}]}